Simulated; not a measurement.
{"formula": "MgAg3", "space_group": "I4/mmm", "property": "optical response and colour of a metal", "method": {"name": "r²SCAN", "program": "dft", "known_error": "In our tests on 21 metals, its reflectance near 633 nm missed the measured one by 4 percentage points in the median, but by 19 to 28 in copper, TiN and AuAl₂, and in an earlier test by 38 in VN."}, "notes": ["The spectrum is that of independent particles, without local fields or spin–orbit coupling. The free electrons' damping isn't calculated, but taken as 0.1 eV. The transitions between bands are smeared by 0.1 eV, and their lifetimes, which would smooth peaks and dips, are left out.", "A reflectance is a flat surface's at normal incidence, and the colour is that of its mirror reflection in daylight. They and ε are means over polarisations. The film is free-standing and has that mean ε, and the sunlight is AM1.5G. The sphere is far smaller than the wavelength, and a value for a range is a mean over photon energy. The dip is the lowest clear local minimum from 390 to 750 nm, and its place is only rough.", "r²SCAN puts the filled d bands of Ag too high, so any transitions from them begin too low, in a true metal by some tenths of an eV.", "The lowest plasmon is taken as the first energy at which ε₁ rises through zero with an ε₂ under 2, or under 5 if that zero is sharp. The strongest peak of energy loss can lie far higher."], "values": {"unscreened_plasma_energy_of_free_electrons_eV": 7.56, "least_unscreened_plasma_energy_over_polarisations_eV": 6.29, "polarisation_of_plasmon_and_onset": "across c", "lowest_plasmon_eV": 7.37, "interband_onset_eV": null, "reflectance_percent": {"450 nm": 55, "550 nm": 91, "633 nm": 95, "650 nm": 95}, "permittivity_at_633_nm": {"ε1": -17, "ε2": 2.1}, "dip_in_reflectance": {"wavelength_nm": 460, "reflectance_percent": 55}, "interband_ε2": {"0.5 eV": 131, "0.75 eV": 56, "1 eV": 17, "1.25 eV": 7.1, "1.5 eV": 3.6, "2 eV": 1.3, "3 eV": 6.9, "5 eV": 3.4}, "plasmonic_quality_−ε1/ε2_at_633_nm": 8.2, "colour_CIELAB": {"L*": 95, "a*": -1, "b*": 25, "C*": 25}, "sunlight_absorbed_by_an_opaque_piece_percent": 13, "daylight_through_a_10_nm_film_percent": 58, "width_of_hyperbolic_range_eV": 0.0, "absorption_of_a_small_sphere_in_water_um2_per_um3": {"400 to 700 nm": 28, "700 to 1350 nm": 0.66}, "mean_interband_ε2_from_800_to_2500_nm": 36}, "structure": {"cell": {"a": 4.127, "c": 16.363}, "sites": [["Mg", "4e", 0, 0, 0.1265], ["Ag", "4c", 0, 0.5, 0], ["Ag", "4d", 0, 0.5, 0.25], ["Ag", "4e", 0, 0, 0.3761]], "relaxed_in": "r²SCAN", "starting_structure": "a calculated one from the Alexandria database"}, "ground_state": {"method": "r²SCAN", "program": "dft", "energy_above_hull_meV_per_atom": 0, "magnetic_order": "none"}, "notes_on_the_results": {"notes": ["The free electrons' plasma energy is 7.56 eV (8.1 across c and 6.3 along c). The plasmon is given for light polarised across c, where the crystal conducts best. With the transitions between bands, the lowest plasmon lies at 7.37 eV, where that polarisation's ε₁ rises through zero and ε₂, with the free electrons' part, is 1.7.", "Up to 8 eV, the mean ε₂ of the transitions between bands has a local peak of 6.8 at 2.9 eV. For light polarised across c, the ε₂ of the transitions between bands is already over 1 at 0.3 eV, the lowest energy that is looked at, so no onset is given. But it falls under 1 higher up. Counting only energies below 5 eV, it stays there longest from 1.99 eV, and that stretch ends at 2.22 eV. A clear window, in which it stays under 1 just above the plasmon, is looked for only where the plasmon lies under 5 eV.", "Between 0.5 and 5 eV, a small sphere of it in water absorbs with its most prominent peak at 2.51 eV, where its cross-section for each volume is 55 μm² per μm³ and ε is −5.2 + 4.1i. By 5 eV that cross-section has risen further, to 116. The sphere's plasmon needs ε₁ near −3.5 and a small ε₂."]}, "run_times": {"this_property": ["r²SCAN single point with independent-particle optics (8 atoms, 512 k-points, 112 bands, k·p interpolation between the k-points): 66 s on 4 vCPUs (Intel Xeon)."]}}